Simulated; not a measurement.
{"formula": "Tl3PaF8", "space_group": "Pm-3m", "property": "orbital make-up of the electronic states", "method": {"name": "r²SCAN, with Löwdin's projections of the states", "program": "our DFT code", "known_error": "In our tests on 61 crystals, our DFT code and VASP agreed within 0.05 eV on a centre and 1 point on a share nine times in ten, but another choice of orbitals often changes a share by 10 to 60% of itself, and typically moves a centre by 0.1 eV, or by 0.3 for an early metal's d and 0.7 for a metal's p."}, "notes": ["Our DFT code projects the states on free atoms' orbitals, made orthogonal by Löwdin's method, and our own script averages over energy, so counts and shares are approximate.", "A shell's centre is the mean energy of the middle 80% of its filled states, over all its element's atoms, and its marks are the means around their 10% and 90% points. Its count includes its share of the bonds, so a formally empty shell has one too.", "What a shell has below the lowest energy that is counted, as in the 2s bands of N, O and F, is left out, so its count can be short.", "Energies are from the valence-band top, and states are counted down to −12 eV, or −17 for Tl 6s. A shell may have gaps between its marks, so its centre is a mean and needn't be a level. Weight in a distant band can pull a mark far out, and the centre too.", "In reality the 5f states of Pa are much changed by spin–orbit coupling and by correlation, which are left out, so their figures are only a rough guide.", "The shares of the highest filled and the lowest empty state are means over any states that are degenerate with them. Those within 0.3 eV can differ, since a flatter band nearby can outweigh that state.", "The rest of the states lies in shells that aren't named, such as most elements' outer s, or in no orbital, as between the atoms. Most metals' empty p shells aren't projected on, so their neighbours' counts and shares take in part of that weight.", "The d shell of Pa is wide enough to take in part of the neighbours' states, so its weight in the filled states can be too high.", "These states are calculated without spin–orbit coupling, which would split Tl 6p.", "The remaining notes are on the crystal's structure and ground state.", "Few compounds of Pa have been made, so a missing competing phase is likelier than usual.", "Where empty 5f levels set the gap, that in r²SCAN can be far narrower than a hybrid functional's, and we haven't tested it against measurement.", "With spin–orbit coupling a gap in r²SCAN is usually too narrow, so it needn't be nearer the real one than the gap without."], "structure": {"cell": {"a": 6.142}, "sites": [["Tl", "3c", 0, 0.5, 0.5], ["Pa", "1a", 0, 0, 0], ["F", "8g", 0.2085, 0.2085, 0.2085]], "relaxed_in": "r²SCAN", "starting_structure": "a calculated one from the Alexandria database"}, "values": {"filled_shells": {"Tl 6s": {"electrons_per_atom": 1.9, "centre_eV": -1.53, "lower_mark_eV": -4.3, "upper_mark_eV": -0.1}, "Tl 6p": {"electrons_per_atom": 0.4, "centre_eV": -3.03, "lower_mark_eV": -4.1, "upper_mark_eV": -1.6}, "Pa 6d": {"electrons_per_atom": 1.3, "centre_eV": -3.93, "lower_mark_eV": -4.4, "upper_mark_eV": -3.2}, "Pa 5f": {"electrons_per_atom": 1.3, "centre_eV": -2.71, "lower_mark_eV": -3.7, "upper_mark_eV": -0.6}, "F 2p": {"electrons_per_atom": 5.5, "centre_eV": -2.67, "lower_mark_eV": -4.0, "upper_mark_eV": -1.4}}, "shares_within_0.3_eV_of_the_valence_band_top_percent": {"Tl 6s": 60, "F 2p": 35, "Pa 5f": 3, "Tl 6p": 1, "Pa 6d": 1, "the rest": 1}, "shares_within_0.3_eV_of_the_conduction_band_bottom_percent": {"Pa 5f": 89, "F 2p": 7, "Tl 6p": 1, "the rest": 2}, "shares_of_the_highest_filled_state_percent": {"Tl 6s": 53, "F 2p": 44, "Pa 6d": 1, "the rest": 1}, "shares_of_the_lowest_empty_state_percent": {"Tl 6p": 62, "Pa 5f": 31, "the rest": 7}}, "ground_state": {"method": "r²SCAN", "program": "our DFT code", "energy_above_hull_meV_per_atom": 7, "magnetic_order": "none"}, "run_times": {"this_property": ["Our DFT code, r²SCAN single point with density of states (12 atoms, 4×4×4 k-mesh, 9×9×9 k-mesh for the density of states): 4 s on 16 vCPUs (AMD EPYC)."]}}